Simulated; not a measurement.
{"formula": "Na2Li3CoO4", "space_group": "Pnnm", "property": "band gap", "method": {"name": "HSE06, without phonons or spin–orbit coupling", "program": "dft", "known_error": "In our tests on 44 magnetic insulators of 3d metals, HSE06 missed the measured gap, mostly an edge of absorption, by 0.7 eV on average, and was usually too wide."}, "notes": ["HSE06's band edges were sought on its k-mesh, at points where the ground state's bands lie at or near their edges, and where its own levels pointed to a narrower gap. So a place that symmetry doesn't fix is usually taken from those bands, and is only rough.", "Excitations within a partly filled d shell can absorb light far below this gap.", "Coordinates of k are in the reciprocal axes of the conventional cell.", "The remaining notes are on the crystal's structure and ground state.", "r²SCAN+U can choose the wrong magnetic order, or give one to a crystal that really has none."], "values": {"band_gap_eV": 3.3, "gap_type": "direct", "valence_top_at": "near k = (0.5, 0, 0.41)", "conduction_bottom_at": "near k = (0.5, 0, 0.41)", "least_direct_gap_eV": 3.3, "sizes_of_the_largest_moments_within_atomic_spheres_μB": {"Co": 2.85, "O": 0.21}}, "structure": {"cell": {"a": 7.913, "b": 8.1, "c": 6.524}, "sites": [["Na", "4e", 0, 0, 0.2423], ["Na", "4g", 0.2589, 0.2451, 0], ["Li", "4g", 0.2639, 0.9055, 0], ["Li", "8h", 0.0147, 0.3496, 0.2567], ["Co", "4g", 0.2239, 0.6143, 0], ["O", "4g", 0.0444, 0.774, 0], ["O", "4g", 0.4395, 0.7192, 0], ["O", "8h", 0.1962, 0.5141, 0.2499]], "relaxed_in": "r²SCAN+U (U = 2.3 eV on Co)", "starting_structure": "a calculated one from the Materials Project"}, "ground_state": {"method": "r²SCAN+U", "program": "dft", "energy_above_hull_meV_per_atom": 0, "band_gap_eV": 1.89, "magnetic_order": "antiferromagnetic"}, "run_times": {"this_property": ["HSE06 single point with band energies (40 atoms, 16 k-points, bands at 3 k-points, spin-polarised): 2.0 min on 16 vCPUs (AMD EPYC)."]}}